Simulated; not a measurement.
{"formula": "MgMn2S4", "space_group": "P2/m", "property": "magnetic ground state among collinear orders", "method": {"name": "r²SCAN", "program": "dft", "known_error": "On insulators without a U in our tests, it told rightly whether a magnet has a net moment or is an antiferromagnet in 124 of 135, missed measured ordered moments by 0.4 μB on average, and gave an order to 9 of 22 that really have none. Its competing phases and elements may have used any of our builds. Put on one zero, their energies agreed within 0.13 meV per atom in nine of ten, but about one magnetic run in fifty ended in another state."}, "notes": ["The moments are spins alone, and a site's is that within a sphere whose radius is about 0.4 of its atom's shortest bond.", "A label such as Mn1 counts that element's sites, in the structure's order."], "caution": "Some of these results are doubtful; see the notes after them.", "values": {"magnetic_order": "antiferromagnetic", "kind_of_order_is_decided_in_this_method": true, "net_moment_μB_per_formula_unit": 0.0, "site_moments_μB": {"Mn1": [3.64, -3.64], "Mn2": [3.59, -3.59]}, "list_of_orders": [{"order": "the ground state's order (spins opposed in all of the Mn1–Mn1 pairs at 3.43 Å, half of the Mn1–Mn2 pairs at 4.66 Å, half at 4.77 Å, all of the Mn1–Mn1 pairs at 6.04 Å, all at 6.37 Å and all of the Mn2–Mn2 pairs at 6.37 Å)", "energy_meV_per_magnetic_atom": -11.2}, {"order": "spins opposed in all of the Mn1–Mn1 pairs at 3.43 Å, half of the Mn1–Mn2 pairs at 4.66 Å, half at 4.77 Å, none of the Mn1–Mn1 pairs at 6.04 Å, none at 6.37 Å and none of the Mn2–Mn2 pairs at 6.37 Å", "energy_meV_per_magnetic_atom": -8.4}, {"order": "spins opposed in all of the Mn1–Mn1 pairs at 3.43 Å, half of the Mn1–Mn2 pairs at 4.66 Å, half at 4.77 Å, all of the Mn1–Mn1 pairs at 6.04 Å, half at 6.37 Å and half of the Mn2–Mn2 pairs at 6.37 Å", "energy_meV_per_magnetic_atom": -3.9}, {"order": "parallel spins", "energy_meV_per_magnetic_atom": 0}]}, "structure": {"cell": {"a": 6.032, "b": 3.404, "c": 6.354, "beta": 91.73}, "sites": [["Mg", "1a", 0, 0, 0], ["Mn", "1d", 0.5, 0, 0], ["Mn", "1f", 0, 0.5, 0.5], ["S", "2m", 0.205, 0, 0.6658], ["S", "2n", 0.2886, 0.5, 0.1599]], "relaxed_in": "r²SCAN", "starting_structure": "a calculated one from the Materials Project"}, "ground_state": {"method": "r²SCAN", "program": "dft", "energy_above_hull_meV_per_atom": 77}, "notes_on_the_results": {"notes": ["By their coarse meshes of k-points, the list's energies can be several meV off.", "The crystal's relaxation began in space group Pm with 7 atoms in the primitive cell, and ended within 0.03 Å of the higher symmetry of space group P2/m.", "Another structure of this formula, one from the Materials Project in space group Imma, lies 35 meV per atom below the crystal.", "Spins are opposed in all of the Mn1–Mn1 pairs at 3.40 Å and in all of the Mn2–Mn2 pairs at 3.40 Å. The spins form (1 1 −1) layers 1.4 Å apart, two up and two down.", "This is the lowest state found from 15 collinear starts. The list's distances and energies, per Mn, are from rougher runs with fewer k-points, on the structure relaxed from parallel spins. With the two compared states relaxed and with the full k-points, this state lies 15.4 meV per Mn below parallel spins. The list leaves out further states, from −3.5 up.", "In its magnetic order, a distortion shifts atoms by up to 0.01 Å, which is averaged out in the structure that is given.", "Without a U, the gap in r²SCAN of a compound with moments on an open d shell can be several times too narrow."]}}